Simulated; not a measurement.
{"formula": "BaYCuS3", "space_group": "Cmcm", "property": "spin–orbit splittings at the band edges", "method": {"name": "r²SCAN with spin–orbit coupling", "program": "dft", "known_error": "In our tests on 11 semiconductors with no atom heavier than tellurium, r²SCAN's split-off energies were typically 5% under the measured ones (in Carrier and Wei, arXiv:cond-mat/0403409), while its gaps are usually too narrow, and its spin splittings have had only one test against measurement (Sakano et al., arXiv:1205.3005)."}, "notes": ["The bands, and so the gap, were made self-consistent with spin–orbit coupling, with no atom moved.", "The crystal has an inversion, which with time reversal keeps every level twofold, so no band's spins are split.", "Coordinates of k are in the reciprocal axes of the conventional cell.", "The remaining notes are on the crystal's structure and ground state.", "r²SCAN puts Cu's and Ag's filled d levels too high, so such a compound's gap is typically 0.6 to 1.1 eV too narrow, and can close."], "values": {"r²SCAN_gap_without_the_coupling_eV": 1.41, "r²SCAN_gap_with_the_coupling_eV": 1.41, "valence_top_at": "Γ", "conduction_bottom_at": "zone-boundary point k = (0, 1, 0)", "valence_spin_splitting_meV": 0, "valence_spin_splitting_coefficient_α_eV_Å": 0, "conduction_spin_splitting_meV": 0, "conduction_spin_splitting_coefficient_α_eV_Å": 0}, "structure": {"cell": {"a": 4.012, "b": 13.525, "c": 10.241}, "sites": [["Ba", "4c", 0, 0.256, 0.25], ["Y", "4a", 0, 0, 0], ["Cu", "4c", 0, 0.5321, 0.25], ["S", "4c", 0, 0.9346, 0.25], ["S", "8f", 0, 0.3687, 0.5644]], "relaxed_in": "r²SCAN", "starting_structure": "a calculated one from the Open Quantum Materials Database"}, "ground_state": {"method": "r²SCAN", "program": "dft", "energy_above_hull_meV_per_atom": 0, "magnetic_order": "none"}, "notes_on_the_results": {"notes": ["Without the coupling, the valence edge at Γ has three levels within 141 meV. With it, the second pair of levels there lies 100 meV lower than the first, and the third 141 meV lower. The closest fit to one threefold level has a split-off energy of under 1 meV. That doesn't count as a value, since unrelated levels can fit so small an energy by chance.", "Without the coupling, the conduction edge isn't a threefold level that lies clear of the other bands, so it gets no split-off energy.", "The remaining notes are on the crystal's structure and ground state.", "The crystal's relaxation began in space group Pnma with 24 atoms in the primitive cell, and ended within 0.03 Å of the higher symmetry of space group Cmcm."]}, "run_times": {"this_property": ["r²SCAN+SOC single point with band energies (12 atoms, 48 k-points, with a search for the band edges over many further k-points): 13 s on 16 vCPUs (AMD EPYC)."]}}